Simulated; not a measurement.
{"film": "Rh", "face": "Rh(111)", "precursor": "Rh(hfac)(CO)2", "co_reactants": ["B2H6"], "abbreviations": {"Hhfac": "hexafluoroacetylacetone (enol), C5H2O2F6", "hfac": "hexafluoroacetylacetonate, C5HO2F6"}, "about": "A calculated cycle of thermal atomic layer deposition (ALD), in growth on one face of the film itself, so it says nothing of nucleation on another material. Its values are calculated, and use a measurement only where they say so. The precursor and the process may never have been tried, and volatility wasn't calculated. * marks an adsorbed species, (g) a gas and (s) a solid. Formulas show which atoms are joined, and no multiple bonds.", "caveat": "In rev-vdW-DF2's tests of this slab with Cl, CO and an adatom, a finer k-mesh than the energies' moved an energy of adsorption by up to 0.01 eV (0.6%), a wider cell (where the site was the same) by 0.04 eV (2.1%), and more held layers by 0.06 eV (3.0%), where the percentages are of those energies' mean size. The clean slab has no moment in rev-vdW-DF2, but r²SCAN+rVV10 has a magnetic state that is 3 meV an atom lower, which isn't used.", "series": ["Thermal ALD on Rh(111) with B2H6, in which the metal's precursor changes", "Thermal ALD on Rh(111) from Rh(hfac)(CO)2, in which the co-reactant changes", "Thermal ALD from Rh(hfac)(CO)2 and B2H6, in which the film or its face changes"], "conditions": "Rh(hfac)(CO)2 at 10 Pa for 2 s, then B2H6 at 100 Pa for 10 s, each followed by 5 s in vacuum. Single BH3 units are in equilibrium with larger molecules, which are taken to land as such units with no barrier.", "method": {"slab": "The slab was cut from the crystal at rev-vdW-DF2's lattice (a = 3.811 Å), and is 6.6 Å thick, with its lowest 50% of atoms held.", "dft": "Plane-wave PAW DFT in our DFT code. Each adsorbed fragment and each step was calculated alone on a slab about 11 to 14 Å wide. Learned potentials proposed poses and paths, and rev-vdW-DF2 gave the structures and the adsorbates' harmonic vibrations. r²SCAN+rVV10, optB88-vdW and RPBE are single points on those. optB88-vdW is close kin to rev-vdW-DF2, so their agreement shows little. RPBE has no dispersion, and can leave a molecule unbound on those structures, which acts as a false barrier to its landing, so its kinetics means little for bulky precursors.", "network": "The steps were listed by rule: the loss of each ligand, the scissions of small fragments, chosen transfers of H and of ligands, and the ways to volatile products. A step outside that list may be faster. A metal complex or silane that any of our cycles doses is taken only in the pose in which it lands, even where a step makes it on the face. Some have a form that is lower by 0.2 to about 2 eV, so such a step can be far too slow. A larger ligand breaks down only by the one or two routes that a rough search with the learned potential PET-MAD found easiest, and takes H in one order. That choice matters: for one Ru precursor, adding other cycles' carbon fragments cut the growth 7 to 600 times, and the precursor's own deposition thousands of times.", "rates": "Harmonic transition-state theory, on the adsorbates' own modes less a saddle's lowest, with those under 50 cm⁻¹ raised to that, and ideal gases with their full entropy. There's no tunnelling, and equivalent paths count once. Diffusion and a molecule's landing in its adsorbed state are assumed to have no barrier. An atom joins or leaves a solid, with no barrier, as a bare adatom. On a flat face a lone one usually lies well above the solid, so the last ligand may leave more easily at a real step or island. A metal atom can also do so with one of the face's O, as at a kink, and in a further run with one halogen. Either can give etching, which may or may not be real. Where DFT's layers of a compound film's own elements, or of Al or Zn, gather into islands, atoms also pass straight between those and the solids, which can speed etching as well as growth, though a step's values are a lone adatom's. Other atoms first have to leave theirs.", "simulation": "Our own mean-field rate equations, with 15 sites a nm² and nothing fitted to measurements, ran from the clean face for up to 100 cycles. Residues can go on building up for thousands, so even a growth that isn't marked as still changing may later fall, or stop. By-products never return, one with a metal, Si or B but no C or H leaves no faster than its vapour pressure in that functional allows (where it isn't also a reactant, and the calculated solids and 100 Pa of O2 can make it up; RPBE's is often many powers of ten above the others', and can give false etching), and the face keeps its structure. In a cycle, residues stay on top and block the face, and a solid that their chemical potentials favour is only noted. The precursor was also run by itself, on the steps that all its cycles on this face share, and once more with its metal's carbides, nitrides, oxides and phosphides free to grow and one atomic layer of the film within reach. Any carbon of its own can also become graphite, with no barrier, in a third such run, and in no other. In those three its own O, and its N except on a nitride, are crowded as its other fragments are. No other solid has a surface of its own, so the model can miss the growth of an oxide that ends a real window. The cycles ended sooner only where they repeated exactly, or were very slow to integrate. Any others are marked as still changing if their deposit varied by over 5% plus 0.005 atoms a nm² in the last 30, unless they swing. A swing's mean can depend on the time steps. Si or B that nothing takes up stays adsorbed, so its dose limits itself by assumption. Bare foreign adatoms that are under 1e-20 a site name no solid, unless the face also holds islands of them, or bare carbon chains.", "crowding": "A fragment's binding weakens as in DFT's layers of it, or of one with the same two or more atoms other than H, and steeply beyond the densest, which a small cell can make too sharp for a large ligand. Any other, and NH3, is raised by the layer's spreading pressure times its van der Waals footprint, and if it's volatile by at most its binding. Any attraction in DFT's layers is left out, unless single atoms gather into islands. A gas with a calculated vapour pressure counts as volatile above 1e-4 Pa, a sharp switch that can itself start or stop the growth. Only this cycle's own layers lend their curves, so another cycle on this face may crowd the same fragment differently. A molecule that may lie on top of the layer takes almost no room, so one that evaporates slowly can pile up past a layer. A metal complex's saddle is raised as its reactants are, and any other by the mean of its two sides. There are no hydrogen bonds between unlike species, so NH3 and H2O are hindered too much. In 5678 of our rev-vdW-DF2 calculations of a fragment or a saddle in a layer of another, made after this rule was chosen, the mean rise was 0.52 eV, and 0.80 eV by this rule, whose mean error was 0.50 eV (77% of the rises' mean size). 40% of those layers were of O, CO, Cl or F, and 75% on pure metals. A full layer can jam, since a step's products need their whole size in it, which can give a false lack of growth. Growth can be very sensitive to those sizes: making one residue 7% smaller cut one cycle's a hundredfold, and giving fragments that differ only in H their own sizes, in place of one, moved some onsets by over 200 K, in several functionals alike. The model also assumes that H crowds only H, that bare metal atoms crowd only each other, that a co-reactant's own O, N, halogen, Si, B, Al or Zn species crowd only each other (but for O beside a halide or oxide precursor), and that all the rest crowd each other. In DFT's layers those groups do crowd each other. The assumption stands in for a real layer's defects and for reactions on top of it, so the groups' amounts can add up to more than a real face holds. One further run has a single group. Where a layer was calculated in two cells, and its lone fragment binds more strongly in the wider one than in the narrower, that gain is left out, as is any smaller repulsion. B with one or two H or halogens and no layer of its own is assumed to be crowded as B is, since by its footprint a full layer of B could never leave."}, "checks_against_measurements": ["This model missed our pass mark against published processes (70% of each outcome right, and temperatures within 50 K, better than guessing their median and 75% in order). So did an earlier version, whose cases guided its changes. It ran at its own doses, on flat faces, and is fitted to no case, but wasn't built blind to any. Growth counted, self-limited or not, at any temperature that the paper tried, unless one foreign solid stayed favoured. The figures are rev-vdW-DF2's. Its new cases are too few for a pass. Of 6 processes that grew the metal, it grew it in 3, but all of those are just old cases with one more dose. In 6 that grew an oxide or a nitride, it grew no metal, but nothing else either. For 7 precursors, its temperatures of decomposition were a mean 219 K from the published ones (42% of the absolute temperature; +162 K with its sign), or 120 K (23%; +40 K) if their carbon can become graphite, against 85 K for guessing their median. Many of the published ones are only upper bounds, and one is disputed. On the old cases, which are no test of the changes, it grew the metal in 19 of the 24 that did (RPBE in 4, and rev-vdW-DF2 in 2 if every adsorbate crowds every other), and wrongly in 3 of the 11 that didn't. It was off by 78 K (16%; +58 K) in 18 lowest reported temperatures of growth, against 47 K for guessing, and by 267 K (50%; +255 K) in 8 of decomposition, or 126 K (24%; +37 K) with graphite, against 86 K. Temperatures outside 50 to 650 °C count as those ends, and without graphite 9 of the 15 precursors didn't decompose below 650 °C. Most of the processes that grew the metal burn the ligands of Ru, Rh or Ir, and none confirms the model's growth from a chloride, or of a silicide or an aluminide.", "Against the tabulated enthalpies of 26 whole reactions of 12 precursors (halides, carbonyls and RuO₄), for each molecule of precursor, the mean absolute error was 1.57 eV (47% of the mean size) in rev-vdW-DF2, 1.59 (47%) in r²SCAN+rVV10, 1.94 (57%) in optB88-vdW and 1.76 (52%) in RPBE. Every one was too far uphill in every method, so the methods' spread doesn't show this error. VASP repeated three of them in all but RPBE, and was a further 0.05 to 0.36 eV uphill (2% to 13% of the error). In rev-vdW-DF2, 93 differences between them of over 0.3 eV (5.1 on average) were 15% off, and 95% had the right sign. So rev-vdW-DF2 missed our pass mark (0.5 eV and 15%). For 3 that burn two precursors' ligands, the mean absolute error was 5.53 eV (8.9% of the mean size) in rev-vdW-DF2, 4.46 (7.1%) in r²SCAN+rVV10, 5.67 (9.1%) in optB88-vdW and 4.88 (7.8%) in RPBE. So rev-vdW-DF2 missed our pass mark (the same).", "Against 15 barriers of small molecules on Ru, Rh, Ir and NiAl, derived from measurements (three are those of functionals that match molecular beams, one of them RPBE), the mean absolute error was 0.41 eV (46% of the mean size) in rev-vdW-DF2, 0.50 (55%) in r²SCAN+rVV10, 0.35 (39%) in optB88-vdW and 0.16 (18%) in RPBE. On average rev-vdW-DF2 put the 7 from the gas 0.56 eV (77%) too low, the 5 splittings on the surface 0.29 eV (31%) too low and the 3 recombinations 0.28 eV (22%) too high. In rev-vdW-DF2, 29 differences between them of over 0.2 eV (0.87 on average) were 58% off, and 86% had the right sign. So rev-vdW-DF2 missed our pass mark (0.2 eV and 25%, with differences under 50% off and 85% right in sign). RPBE met it. Trends between faces are barely tested. No measured case had a halogen, a precursor or a large ligand, or was on Mo or a silicide.", "Against 9 binding energies of H, O and small molecules on Ru, Rh and Ir, derived from measurements, the mean absolute error was 0.33 eV (29% of the mean size) in rev-vdW-DF2, 0.49 (43%) in r²SCAN+rVV10, 0.33 (29%) in optB88-vdW and 0.29 (25%) in RPBE. In rev-vdW-DF2, all of them were too strong. RPBE's error is mostly that of NH₃ and two alkanes, which it binds too weakly or not at all. In rev-vdW-DF2, 7 differences between them of over 0.2 eV (0.61 on average) were 25% off, and 100% had the right sign. So rev-vdW-DF2 missed our pass mark (0.2 eV and 25%, with differences under 50% off and 85% right in sign). Trends between faces are barely tested. No measured case had a halogen, a precursor or a large ligand, or was on Mo or a compound."], "this_network": {"fragments": 63, "steps": {"with a saddle": 89, "with no saddle on their lowest proposed path": 1, "with an estimated top": 1, "dropped, since a fragment of theirs falls apart by itself": 1}, "layers": 14}, "how_steps_are_given": "Each functional's list is the reaction energy and the barrier (electronic, in eV), and log10 of the rate constant per second at 200, 300 and 400 °C. All are for the bare face, and count from reactants that lie apart, so crowding changes them. A rate is the constant times each reactant's coverage, and a landing's is for one site at its dose's pressure. The bonds and the prefactor are rev-vdW-DF2's, and the prefactor goes with the electronic barrier at 300 °C. The lists of fastest steps rank only scissions, chosen transfers and desorption, and not additions or most other reverse steps, which may be faster.", "cycle": {"simulation": "rev-vdW-DF2's at 400 °C", "outcome": "no growth of Rh, with solid B favoured", "route": "A closed route for one unit of film, which doesn't run at any useful rate. It's pieced together from the commonest steps in any of that simulation's cycles, with a preference for taking up a co-reactant and for ordinary by-products.", "net": {"reaction": "Rh(hfac)(CO)2(g) + 1/2 BH3(g) → Rh(s) + 1/2 BH2OC(CF3)(CHC(CF3)(O))(g) + 1/2 Hhfac(g) + 2 CO(g)", "electronic energy, and free energy at 200, 300 and 400 °C with each gas at 1 bar, in eV": {"rev-vdW-DF2": [0.38, -0.71, -0.92, -1.13], "r²SCAN+rVV10": [0.5, -0.59, -0.8, -1.01], "optB88-vdW": [0.44, -0.64, -0.86, -1.07], "RPBE": [0.58, -0.5, -0.72, -0.93]}, "by_other_methods": {"about": "Enthalpy at 298 K, partly from measurement. The gases and the solid's free atoms are in each method, in Gaussians, with rev-vdW-DF2's vibrations. The atoms condense by their elements' measured enthalpies of sublimation (CRC Handbook, 2000), and a compound forms from its elements in rev-vdW-DF2. It has no spin–orbit coupling, whose lowering of a heavy atom would put deposition further downhill. No rate or simulation uses it. Against the tabulated enthalpies of 12 reductions of gaseous halides and oxides by H₂, the mean absolute error was 0.46 eV (20% of the mean size) in ωB97M-V, 0.55 (23%) in ωB97M(2) and 0.35 (15%) in CCSD(T). So ωB97M-V missed our pass mark (0.5 eV and 15%). On the 26 reactions by which the slabs' methods were checked, the mean absolute error was 0.72 eV (21% of the mean size) in ωB97M-V, 0.85 (25%) in ωB97M(2) and 0.32 (9.4%) in CCSD(T). On the 3 that burn ligands, the mean absolute error was 1.68 eV (2.7% of the mean size) in ωB97M-V, 1.68 (2.7%) in ωB97M(2) and 0.32 (2.1%) in CCSD(T) (on the 1 that gave a value). No scored case had Rh or Ir.", "enthalpy_at_25_°C_eV": {"CCSD(T)": -0.24, "ωB97M(2)": -0.07}}}, "doses": [{"dose": "Rh(hfac)(CO)2", "sum": "Rh(hfac)(CO)2(g) + 3/2 CH* + 1/2 B* → Rh(s) + 1/2 BH2OC(CF3)(CHC(CF3)(O))(g) + 1/2 Hhfac(g) + 2 CO(g) + 3/4 C2*", "steps": [{"step": "Rh(hfac)(CO)2(g) → Rh(hfac)(CO)2*", "rev-vdW-DF2": [-3.38, 0.0, 3.6, 3.6, 3.5], "r²SCAN+rVV10": [-4.25, 0.0, 3.6, 3.6, 3.5], "optB88-vdW": [-3.41, 0.0, 3.6, 3.6, 3.5], "RPBE": [-0.41, 0.0, 1.5, 0.8, 0.3]}, {"step": "Rh(hfac)(CO)2* → Rh(hfac)(CO)* + CO*", "rev-vdW-DF2": [0.09, 0.4, 9.3, 10.0, 10.6], "r²SCAN+rVV10": [0.2, 0.44, 8.9, 9.7, 10.3], "optB88-vdW": [0.09, 0.38, 9.5, 10.2, 10.7], "RPBE": [-0.15, 0.27, 10.7, 11.2, 11.6], "bonds_at_the_saddle": "Rh–C 2.93 Å", "log10_prefactor": 13.5}, {"step": "Rh(hfac)(CO)* → Rh(hfac)* + CO*", "rev-vdW-DF2": [0.26, 0.46, 7.9, 8.7, 9.3], "r²SCAN+rVV10": [0.28, 0.48, 7.7, 8.6, 9.2], "optB88-vdW": [0.31, 0.51, 7.4, 8.3, 8.9], "RPBE": [0.29, 0.56, 6.8, 7.8, 8.5], "bonds_at_the_saddle": "Rh–O 2.78 Å", "log10_prefactor": 12.8}, {"step": "Rh(hfac)* → Rh* + hfac*", "rev-vdW-DF2": [0.09, 0.37, 8.2, 8.9, 9.4], "r²SCAN+rVV10": [0.03, 0.32, 8.7, 9.3, 9.7], "optB88-vdW": [0.15, 0.41, 7.7, 8.5, 9.0], "RPBE": [0.21, 0.54, 6.4, 7.4, 8.1], "bonds_at_the_saddle": "Rh–O 2.72 Å", "log10_prefactor": 12.1}, {"step": "CO* → CO(g)", "times": "2", "rev-vdW-DF2": [2.1, 2.1, -5.7, -1.9, 0.7], "r²SCAN+rVV10": [2.3, 2.3, -7.8, -3.7, -0.8], "optB88-vdW": [2.0, 2.0, -4.6, -1.0, 1.5], "RPBE": [1.58, 1.58, -0.2, 2.7, 4.6], "log10_prefactor": 16.6}, {"step": "CH* → C* + H*", "times": "3/2", "rev-vdW-DF2": [0.28, 1.03, 3.5, 5.2, 6.4], "r²SCAN+rVV10": [0.17, 0.98, 3.9, 5.6, 6.8], "optB88-vdW": [0.35, 1.09, 2.8, 4.6, 5.9], "RPBE": [0.37, 1.1, 2.7, 4.5, 5.9], "bonds_at_the_saddle": "C–H 1.61 Å", "log10_prefactor": 14.2}, {"step": "hfac* + H* → Hhfac*", "times": "1/2", "rev-vdW-DF2": [0.07, 0.93, 3.6, 5.3, 6.5], "r²SCAN+rVV10": [0.14, 1.03, 2.5, 4.4, 5.7], "optB88-vdW": [0.06, 0.96, 3.3, 5.0, 6.3], "RPBE": [0.01, 0.93, 3.6, 5.3, 6.5], "bonds_at_the_saddle": "O–H 1.46 Å", "log10_prefactor": 13.4}, {"step": "Hhfac* → Hhfac(g)", "times": "1/2", "rev-vdW-DF2": [1.9, 1.9, -0.7, 2.8, 5.2], "r²SCAN+rVV10": [2.55, 2.55, -7.6, -2.9, 0.3], "optB88-vdW": [1.96, 1.96, -1.3, 2.3, 4.7], "RPBE": [-0.16, 0.0, 13.0, 13.1, 13.1], "log10_prefactor": 19.5}, {"step": "B* + H* → BH*", "times": "1/2", "rev-vdW-DF2": [-0.15, 0.34, 9.7, 10.4, 10.9], "r²SCAN+rVV10": [-0.03, 0.37, 9.5, 10.2, 10.7], "optB88-vdW": [-0.24, 0.33, 9.9, 10.5, 10.9], "RPBE": [-0.28, 0.33, 9.9, 10.5, 11.0], "bonds_at_the_saddle": "B–H 1.91 Å", "log10_prefactor": 13.4}, {"step": "BH* + H* → BH2*", "times": "1/2", "rev-vdW-DF2": [0.19, 0.2, 10.9, 11.3, 11.7], "r²SCAN+rVV10": [0.2, 0.22, 10.7, 11.2, 11.6], "optB88-vdW": [0.18, 0.19, 10.9, 11.4, 11.8], "RPBE": [0.15, 0.18, 11.2, 11.6, 11.9], "bonds_at_the_saddle": "B–H 1.80 Å", "log10_prefactor": 13.1}, {"step": "hfac* + BH2* → BH2OC(CF3)(CHC(CF3)(O))*", "times": "1/2", "rev-vdW-DF2": [-0.21, 0.5, 7.0, 8.0, 8.7], "r²SCAN+rVV10": [-0.14, 0.57, 6.3, 7.4, 8.1], "optB88-vdW": [-0.16, 0.51, 6.9, 7.9, 8.6], "RPBE": [-0.14, 0.64, 5.6, 6.8, 7.6], "bonds_at_the_saddle": "B–O 1.93 Å", "log10_prefactor": 12.4}, {"step": "BH2OC(CF3)(CHC(CF3)(O))* → BH2OC(CF3)(CHC(CF3)(O))(g)", "times": "1/2", "rev-vdW-DF2": [2.39, 2.39, -8.0, -3.3, -0.1], "r²SCAN+rVV10": [3.14, 3.14, -16.0, -9.9, -5.8], "optB88-vdW": [2.27, 2.27, -6.7, -2.3, 0.8], "RPBE": [0.15, 0.15, 13.0, 13.1, 13.1], "log10_prefactor": 17.6}, {"step": "2 C* → C2*", "times": "3/4", "rev-vdW-DF2": [0.73, 1.74, -5.2, -2.0, 0.2], "r²SCAN+rVV10": [0.9, 1.87, -6.6, -3.1, -0.7], "optB88-vdW": [0.69, 1.71, -4.9, -1.7, 0.5], "RPBE": [0.64, 1.68, -4.6, -1.5, 0.7], "bonds_at_the_saddle": "C–C 2.29 Å", "log10_prefactor": 13.3}, {"step": "Rh* → Rh(s)", "reaction_energy_eV": {"rev-vdW-DF2": -1.55, "r²SCAN+rVV10": -1.62, "optB88-vdW": -1.47, "RPBE": -1.36}}]}, {"dose": "B2H6", "sum": "1/2 BH3(g) + 3/4 C2* → 3/2 CH* + 1/2 B*", "steps": [{"step": "BH3(g) → BH3*", "times": "1/2", "rev-vdW-DF2": [-2.69, 0.0, 0.8, 2.4, 3.6], "r²SCAN+rVV10": [-3.05, 0.0, 0.1, 1.9, 3.2], "optB88-vdW": [-2.44, 0.0, 1.4, 2.9, 4.0], "RPBE": [-2.04, 0.0, 1.3, 2.9, 4.0]}, {"step": "C2* → 2 C*", "times": "3/4", "rev-vdW-DF2": [-0.73, 1.01, 2.3, 4.2, 5.5], "r²SCAN+rVV10": [-0.9, 0.97, 2.8, 4.5, 5.8], "optB88-vdW": [-0.69, 1.02, 2.2, 4.1, 5.4], "RPBE": [-0.64, 1.04, 2.0, 3.9, 5.2], "bonds_at_the_saddle": "C–C 2.29 Å", "log10_prefactor": 13.0}, {"step": "BH3* → BH2* + H*", "times": "1/2", "rev-vdW-DF2": [-0.12, 0.1, 13.0, 13.1, 13.1], "r²SCAN+rVV10": [-0.12, 0.12, 12.8, 13.0, 13.1], "optB88-vdW": [-0.13, 0.07, 13.0, 13.1, 13.1], "RPBE": [-0.17, 0.03, 13.0, 13.1, 13.1], "bonds_at_the_saddle": "B–H 1.95 Å", "log10_prefactor": 13.9}, {"step": "BH2* → BH* + H*", "times": "1/2", "rev-vdW-DF2": [-0.19, 0.01, 13.0, 13.1, 13.1], "r²SCAN+rVV10": [-0.2, 0.01, 13.0, 13.1, 13.1], "optB88-vdW": [-0.18, 0.01, 13.0, 13.1, 13.1], "RPBE": [-0.15, 0.03, 13.0, 13.0, 13.1], "bonds_at_the_saddle": "B–H 1.80 Å", "log10_prefactor": 13.2}, {"step": "BH* → B* + H*", "times": "1/2", "rev-vdW-DF2": [0.15, 0.49, 8.3, 9.2, 9.7], "r²SCAN+rVV10": [0.03, 0.39, 9.4, 10.0, 10.5], "optB88-vdW": [0.24, 0.57, 7.5, 8.5, 9.2], "RPBE": [0.28, 0.6, 7.1, 8.2, 8.9], "bonds_at_the_saddle": "B–H 1.91 Å", "log10_prefactor": 13.5}, {"step": "C* + H* → CH*", "times": "3/2", "rev-vdW-DF2": [-0.28, 0.74, 5.5, 6.9, 7.8], "r²SCAN+rVV10": [-0.17, 0.82, 4.7, 6.2, 7.3], "optB88-vdW": [-0.35, 0.74, 5.5, 6.9, 7.9], "RPBE": [-0.37, 0.73, 5.6, 7.0, 8.0], "bonds_at_the_saddle": "C–H 1.61 Å", "log10_prefactor": 13.4}]}]}, "competing_reactions": {"fastest_steps_of_each_reactant_and_ligand": {"Rh(hfac)(CO)2*": [{"step": "Rh(hfac)(CO)2* → Rh(hfac)(CO)* + CO*", "values": "as above"}, {"step": "Rh(hfac)(CO)2* → Rh(CO)2* + hfac*", "rev-vdW-DF2": [0.13, 0.87, 3.9, 5.5, 6.6], "r²SCAN+rVV10": [0.09, 0.89, 3.7, 5.3, 6.4], "optB88-vdW": [0.23, 0.9, 3.6, 5.2, 6.4], "RPBE": [0.11, 0.88, 3.8, 5.4, 6.5], "bonds_at_the_saddle": "Rh–O 2.37 Å", "log10_prefactor": 13.1}, {"step": "Rh(hfac)(CO)2* → Rh(CF3C(O)CC(CF3)O)(CO)2* + H*", "rev-vdW-DF2": [0.29, 1.36, 0.4, 2.7, 4.3], "r²SCAN+rVV10": [0.29, 1.48, -0.8, 1.7, 3.5], "optB88-vdW": [0.41, 1.49, -0.9, 1.6, 3.4], "RPBE": [0.26, 1.28, 1.3, 3.4, 5.0], "bonds_at_the_saddle": "C–H 1.58 Å", "log10_prefactor": 14.7}, {"step": "Rh(hfac)(CO)2* → Rh(hfac)(CO)2(g)", "rev-vdW-DF2": [3.38, 3.38, -16.6, -10.3, -5.9], "r²SCAN+rVV10": [4.25, 4.25, -25.9, -17.9, -12.4], "optB88-vdW": [3.41, 3.41, -16.9, -10.5, -6.1], "RPBE": [0.41, 0.41, 13.0, 13.1, 13.1], "log10_prefactor": 19.5}], "BH3*": [{"step": "BH3* → BH2* + H*", "values": "as above"}, {"step": "BH3* → BH3(g)", "rev-vdW-DF2": [2.69, 2.69, -12.1, -7.1, -3.6], "r²SCAN+rVV10": [3.05, 3.05, -15.9, -10.3, -6.3], "optB88-vdW": [2.44, 2.44, -9.5, -4.9, -1.8], "RPBE": [2.04, 2.04, -5.2, -1.4, 1.3], "log10_prefactor": 16.6}], "CO*": [{"step": "CO* → CO(g)", "values": "as above"}, {"step": "CO* → C* + O*", "rev-vdW-DF2": [0.96, 2.8, -16.9, -11.8, -8.2], "r²SCAN+rVV10": [0.79, 2.83, -17.2, -12.1, -8.4], "optB88-vdW": [1.0, 2.84, -17.4, -12.2, -8.5], "RPBE": [1.24, 3.04, -19.5, -13.9, -10.0], "bonds_at_the_saddle": "C–O 1.86 Å", "log10_prefactor": 12.8}], "hfac*": [{"step": "hfac* → CHC(CF3)O* + CF3CO*", "rev-vdW-DF2": [-0.02, 0.72, 6.4, 7.7, 8.6], "r²SCAN+rVV10": [-0.02, 0.78, 5.7, 7.1, 8.1], "optB88-vdW": [0.06, 0.77, 5.8, 7.2, 8.2], "RPBE": [-0.26, 0.6, 7.7, 8.8, 9.5], "bonds_at_the_saddle": "C–C 1.93 Å", "log10_prefactor": 14.0}, {"step": "hfac* → CF3C(O)CC(CF3)O* + H*", "rev-vdW-DF2": [0.19, 0.84, 6.0, 7.4, 8.3], "r²SCAN+rVV10": [0.27, 0.91, 5.3, 6.8, 7.8], "optB88-vdW": [0.23, 0.94, 5.0, 6.5, 7.6], "RPBE": [-0.14, 0.83, 6.2, 7.5, 8.4], "bonds_at_the_saddle": "C–H 1.66 Å", "log10_prefactor": 14.8}]}, "the_precursor_alone": {"about": "One dose and purge of the precursor on the clean face at 400 °C, in rev-vdW-DF2's simulation.", "gases_given_off_less_taken_up_per_nm2": {"CO(g)": 10, "Rh(hfac)(CO)2(g)": -3.1, "CF3CHO(g)": 2.0, "HF(g)": 0.38, "H2(g)": 0.37}, "left_on_each_nm2": {"CF*": 5.8, "F*": 2.0, "CF3*": 1.5}, "one_of_its_routes": "Rh(hfac)(CO)2(g) → Rh(s) + CF3CHO(g) + 1/2 CF3* + 3 CO(g) + 3/2 CF*", "steps": [{"step": "Rh(hfac)(CO)2(g) → Rh(hfac)(CO)2*", "values": "as above"}, {"step": "Rh(hfac)(CO)2* → Rh(hfac)(CO)* + CO*", "values": "as above"}, {"step": "Rh(hfac)(CO)* → Rh(CO)* + hfac*", "rev-vdW-DF2": [0.21, 5.8, 7.0, 7.9], "r²SCAN+rVV10": [0.14, 0.6, 6.5, 7.6, 8.3], "optB88-vdW": [0.28, 0.72, 5.1, 6.4, 7.4], "RPBE": [0.25, 0.81, 4.2, 5.7, 6.7], "bonds_at_the_saddle": "Rh–O 2.77 Å", "log10_prefactor": 12.8}, {"step": "hfac* → CF3C(O)CC(CF3)O* + H*", "values": "as above"}, {"step": "CF3C(O)CC(CF3)O* → CC(CF3)O* + CF3CO*", "rev-vdW-DF2": [-0.26, 0.64, 6.4, 7.5, 8.3], "r²SCAN+rVV10": [-0.39, 0.61, 6.8, 7.8, 8.5], "optB88-vdW": [-0.15, 0.74, 5.4, 6.7, 7.6], "RPBE": [-0.13, 0.85, 4.2, 5.6, 6.7], "bonds_at_the_saddle": "C–C 1.95 Å", "log10_prefactor": 13.1}, {"step": "CC(CF3)O* → CF3CO* + C*", "rev-vdW-DF2": [-0.1, 0.69, 6.0, 7.2, 8.1], "r²SCAN+rVV10": [-0.23, 0.67, 6.2, 7.4, 8.2], "optB88-vdW": [-0.08, 0.71, 5.8, 7.0, 7.9], "RPBE": [0.02, 0.7, 5.9, 7.1, 8.0], "bonds_at_the_saddle": "C–C 2.03 Å", "log10_prefactor": 13.3}, {"step": "CF3CO* + H* → CF3CHO*", "rev-vdW-DF2": [0.45, 0.7, 4.9, 6.3, 7.2], "r²SCAN+rVV10": [0.49, 0.74, 4.5, 5.9, 6.9], "optB88-vdW": [0.36, 0.69, 5.0, 6.3, 7.3], "RPBE": [0.43, 0.67, 5.2, 6.5, 7.4], "bonds_at_the_saddle": "C–H 1.38 Å", "log10_prefactor": 12.4}, {"step": "CF3CHO* → CF3CHO(g)", "rev-vdW-DF2": [1.24, 1.24, 5.6, 7.7, 9.2], "r²SCAN+rVV10": [1.63, 1.63, 1.5, 4.4, 6.4], "optB88-vdW": [1.29, 1.29, 5.1, 7.4, 8.9], "RPBE": [0.15, 0.15, 13.0, 13.1, 13.1], "log10_prefactor": 18.7}, {"step": "CF3CO* → CF3* + CO*", "rev-vdW-DF2": [-0.88, 1.38, -0.8, 1.7, 3.5], "r²SCAN+rVV10": [-0.92, 1.41, -1.0, 1.5, 3.3], "optB88-vdW": [-0.89, 1.4, -0.9, 1.6, 3.4], "RPBE": [-0.99, 1.37, -0.7, 1.8, 3.6], "bonds_at_the_saddle": "C–C 2.02 Å", "log10_prefactor": 13.9}, {"step": "CF3* → CF2* + F*", "times": "1/2", "rev-vdW-DF2": [-0.09, 0.35, 9.2, 9.8, 10.3], "r²SCAN+rVV10": [-0.21, 0.34, 9.3, 9.9, 10.3], "optB88-vdW": [-0.09, 0.34, 9.3, 9.9, 10.4], "RPBE": [0.11, 0.45, 8.1, 8.9, 9.5], "bonds_at_the_saddle": "C–F 1.94 Å", "log10_prefactor": 12.9}, {"step": "Rh(CO)* → Rh* + CO*", "rev-vdW-DF2": [0.14, 0.35, 9.2, 9.9, 10.3], "r²SCAN+rVV10": [0.17, 0.31, 9.6, 10.2, 10.6], "optB88-vdW": [0.18, 0.34, 9.3, 9.9, 10.4], "RPBE": [0.25, 0.42, 8.5, 9.3, 9.8], "bonds_at_the_saddle": "Rh–C 2.54 Å", "log10_prefactor": 12.9}, {"step": "CF2* → CF* + F*", "times": "1/2", "rev-vdW-DF2": [-0.68, 0.38, 9.0, 9.7, 10.2], "r²SCAN+rVV10": [-0.83, 0.38, 9.0, 9.7, 10.2], "optB88-vdW": [-0.67, 0.36, 9.2, 9.8, 10.3], "RPBE": [-0.57, 0.43, 8.5, 9.2, 9.8], "bonds_at_the_saddle": "F–C 1.85 Å", "log10_prefactor": 13.0}, {"step": "CO* → CO(g)", "times": "3", "values": "as above"}, {"step": "C* + F* → CF*", "rev-vdW-DF2": [-0.44, 1.05, 1.6, 3.5, 4.9], "r²SCAN+rVV10": [-0.21, 1.28, -0.8, 1.5, 3.2], "optB88-vdW": [-0.41, 1.06, 1.5, 3.4, 4.8], "RPBE": [-0.61, 0.95, 2.6, 4.4, 5.6], "bonds_at_the_saddle": "C–F 1.92 Å", "log10_prefactor": 12.8}, {"step": "Rh* → Rh(s)", "values": "as above"}]}, "by_thermodynamics": {"about": "Each reactant's most favourable overall reaction by itself or with the film, whatever its rate, among the calculated solids and this network's gases, by rev-vdW-DF2's free energy at 300 °C.", "Rh(hfac)(CO)2": {"reaction": "Rh(hfac)(CO)2(g) → RhF3(s) + 4 C(s) + CHF3(g) + 2 CO2(g)", "electronic energy, and free energy at 200, 300 and 400 °C with each gas at 1 bar, in eV": {"rev-vdW-DF2": [-2.44, -3.49, -3.69, -3.89], "r²SCAN+rVV10": [-2.92, -3.97, -4.17, -4.37], "optB88-vdW": [-2.77, -3.82, -4.02, -4.22], "RPBE": [-1.55, -2.6, -2.8, -3.0]}, "agreement": "The functionals agree on the sign at 300 °C, where they differ by up to 1.37 eV, or 37% of its mean size."}, "B2H6": {"reaction": "14/3 Rh(s) + B2H6(g) → 2/3 Rh7B3(s) + 3 H2(g)", "electronic energy, and free energy at 200, 300 and 400 °C with each gas at 1 bar, in eV": {"rev-vdW-DF2": [-1.69, -3.19, -3.42, -3.66], "r²SCAN+rVV10": [-1.69, -3.18, -3.42, -3.66], "optB88-vdW": [-1.39, -2.88, -3.12, -3.36], "RPBE": [-1.43, -2.92, -3.15, -3.4]}, "agreement": "The functionals agree on the sign at 300 °C, where they differ by up to 0.30 eV, or 9% of its mean size."}}, "decomposition_in_the_gas": {"method": "Single points in Gaussian bases in our DFT code, on PBE0-D3(BJ) structures, for the single steps that a search with the learned potential OrbMol-v2 found likeliest. Saddles have transition-state theory's rates, and bonds that break without one a ceiling, from rejoining at every collision. The rates are for 10 Pa of the vapour in 100 Pa of N2, and are forward ones alone, so less is lost where the products rejoin. Surfaces, chains and routes of several steps aren't counted, and can be far faster. Against 5 measured rates of silanes' and aluminium alkyls' eliminations at high pressure, the rates were off by a mean factor of 18.1 in ωB97M-V, 19.8 in PBE0-D3(BJ) and 86.0 in r²SCAN-D4. As free-energy barriers, in ωB97M-V, 8 differences between them of over 0.2 eV (0.68 on average) were 29% off, and 100% had the right sign. So ωB97M-V missed our pass mark (tenfold, with differences under 50% off and 85% right in sign). No transition metal's rate was checked, nor the slowing at low pressure. These rates aren't in the simulation.", "Rh(hfac)(CO)2": {"fastest_at_400_°C": "Rh(hfac)(CO)2 → Rh(hfac)(CO) + CO", "log10 of a ceiling on the calculated channels' forward rate per second at 200, 300 and 400 °C": {"ωB97M-V": [-3.6, 0.2, 2.9], "PBE0-D3(BJ)": [-6.6, -2.2, 0.8], "r²SCAN-D4": [-8.3, -3.6, -0.4], "ωB97M(2)": [-6.4, -2.1, 1.0], "CCSD(T)": [-5.9, -1.6, 1.3]}}, "B2H6": {"fastest_at_400_°C": "BH3 → BH + H2", "doubts": ["These are the rates of the route through single BH3 alone, and neither the vapour's rate nor a ceiling on it: at 300 °C it's mostly oligomers, which may decompose far faster by themselves.", "The splitting of B2H6 isn't counted as decomposition. In ωB97M-V, under 0.1% of the formula units in 10 Pa are single BH3 at 100 °C, and 12.3% at 400 °C. The total lacks their reactions with each other, and the oligomers' own channels."], "log10 of the calculated channels' forward rate per second at 200, 300 and 400 °C": {"ωB97M-V": [-31.9, -23.5, -17.6], "PBE0-D3(BJ)": [-34.6, -25.7, -19.4], "r²SCAN-D4": [-33.9, -25.1, -19.0], "ωB97M(2)": [-32.9, -24.3, -18.2], "CCSD(T)": [-30.6, -22.4, -16.6]}}}}, "simulated_growth": {"about": "Simulated every 25 °C. Growth is the metal's atoms a nm² in the last cycle, and counts from 0.15. It's unlimited, as in chemical vapour deposition, if it's over 30 or if a dose of the precursor by itself still deposits over a quarter as much after 200 to 1,900 s of it, on the shared steps, which lack any traps or routes that this cycle's add. That deposit may then still be changing, by tenfold or more. What one reactant deposits otherwise is named at about that share, and etching is a net loss of the metal. Such rates assume an endless supply of gas. Self-limited growth needn't be saturated, since the cycle may clear the residues that stop a reactant by itself. A window is where growth is self-limited, the metal's share of the deposit is within 9 at.% of the film's, the precursor doesn't go on depositing with its residues, and no foreign solid is named. One is named only if it's favoured at the end of every dose (in unlimited growth, of the precursor's), among the elements and the incomplete set of compounds, nearly all binary, that were calculated. The face also has to hold over one atom a nm² of each of its foreign elements, even if only in whole ligands, so a solid may be favoured within a window too. Of several, the one that gains most for each of its atoms is named, though another may be more stable. All four functionals put every checked deposition from a halide, a carbonyl or RuO4 too far uphill, by about half of its enthalpy's mean size, so a lack of growth, or etching, may be false even where they agree.", "doubt": "The precursor's carbon has no sink in the model's main runs, so any that stays shuts the face, and limits the growth by assumption. A lack of deposition by the precursor alone, or a window's upper end, is therefore no sign that it's stable. In the other limit, if its carbon can also become graphite with no barrier, which may be too easy, the precursor alone still stops up to 650 °C in rev-vdW-DF2. Other residues, or fragments that don't reach bare C, can still shut the face, so that is no sign of stability either. Near or below the simulated amounts of B*, DFT's layers rebuild the face or react, so their saturation is unsure, and a real face may go on reacting.", "rev-vdW-DF2": {"outcomes": {"50 to 125 °C": "no growth of Rh, with solid B13C2 favoured", "150 to 650 °C": "no growth of Rh, with solid B favoured"}, "°C": [100, 150, 200, 250, 300, 350, 400], "Rh in a cycle": [0, 0, 0, 0, 0, 0, 0], "Rh from the precursor alone, with no sink for its carbon": [0, 0, 0, 0, 0, 0, 0], "Rh from the precursor alone, if its residues can form solids, and its carbon graphite, with no barrier": [0, 0, 0, 0, 0, 0, 0], "still_changing_in_the_last_cycle": "125 °C", "C left in broken ligands by its first dose": [6.3, 7.3, 10, 12, 7.9, 7.4, 7.3], "at_400_°C_where_the_cycles_give_no_growth": {"left_on_each_nm2": {"B*": 25, "CF*": 10}, "most_limiting_step": "The face is still slowly filling with C, of which the doses remove less than they bring."}}, "r²SCAN+rVV10": {"outcomes": {"50 to 150 °C": "no growth of Rh, with solid B13C2 favoured", "175 to 650 °C": "no growth of Rh, with solid B favoured"}, "°C": [100, 150, 200, 250, 300, 350, 400], "Rh in a cycle": [0, 0.021, 0, 0, 0, 0, 0], "Rh from the precursor alone, with no sink for its carbon": [0.015, 0.0063, 0, 0, 0, 0, 0], "Rh from the precursor alone, if its residues can form solids, and its carbon graphite, with no barrier": [0.026, 0.0074, 0, 0, 0, 0, 0], "C left in broken ligands by its first dose": [6.9, 7.1, 8.1, 12, 12, 7.8, 7.6], "at_400_°C_where_the_cycles_give_no_growth": {"left_on_each_nm2": {"B*": 25, "CF*": 9.7, "C2*": 0.3, "C*": 0.066}, "most_limiting_step": "None was found within a few cycles, but making CF3CO* + H* → CF3CHO* ten times faster both ways helps later. Over the last 20 of 200 more cycles the mean growth is 4.5e-05 with that haste, and 2.7e-05 without. No other step was followed so long."}}, "optB88-vdW": {"outcomes": {"50 to 100 °C": "no growth of Rh, with solid B13C2 favoured", "125 to 650 °C": "no growth of Rh, with solid B favoured"}, "°C": [100, 150, 200, 250, 300, 350, 400], "Rh in a cycle": [0.01, 0, 0, 0, 0, 0, 0], "Rh from the precursor alone, with no sink for its carbon": [0, 0, 0, 0, 0, 0, 0], "Rh from the precursor alone, if its residues can form solids, and its carbon graphite, with no barrier": [0.0059, 0, 0, 0, 0, 0, 0], "still_changing_in_the_last_cycle": "125 °C", "C left in broken ligands by its first dose": [6.5, 8.0, 11, 11, 7.4, 7.2, 7.1], "at_400_°C_where_the_cycles_give_no_growth": {"left_on_each_nm2": {"B*": 25, "CF*": 10}, "most_limiting_step": "None was confirmed. Making BH3* → BH2* + H* ten times faster both ways raises the growth a few cycles later from 2.2e-05 to 5.7e-05, the most of 2 tried that pile up no residue, but that gain fades. Over the last 20 of 200 more cycles the mean growth is 1.7e-05 with that haste, and 1.1e-05 without. No other step was followed so long."}}, "RPBE": {"outcomes": {"50 °C": "no growth of Rh, with solid B13C2 favoured", "75 to 650 °C": "no growth of Rh, with solid B favoured"}, "°C": [100, 150, 200, 250, 300, 350, 400], "Rh in a cycle": [0, 0.0083, 0, 0, 0, 0, 0], "Rh from the precursor alone, with no sink for its carbon": [0, 0, 0, 0, 0, 0, 0], "Rh from the precursor alone, if its residues can form solids, and its carbon graphite, with no barrier": [0, 0, 0, 0, 0, 0, 0], "C left in broken ligands by its first dose": [0.51, 0.56, 0.65, 1.6, 1.7, 1.5, 1.4], "at_400_°C_where_the_cycles_give_no_growth": {"left_on_each_nm2": {"B*": 25, "CF*": 5.5, "F*": 1.3}, "most_limiting_step": "The face is still slowly filling with C and F, of which the doses remove less than they bring."}}, "rev-vdW-DF2, if every adsorbate crowds every other": {"50 to 75 °C": "no growth of Rh, with solid RhB favoured", "100 to 650 °C": "no growth of Rh, with solid C favoured"}}, "one_simulated_cycle": {"about": "Cycle 100 of rev-vdW-DF2's simulation at 400 °C, on each nm². Only the largest amounts are given.", "doses": [{"dose": "Rh(hfac)(CO)2", "gases_given_off_less_taken_up": {}, "left_after_its_purge": {"B*": 25, "CF*": 10}}, {"dose": "B2H6", "gases_given_off_less_taken_up": {}, "left_after_its_purge": {"B*": 25, "CF*": 10}}]}, "simulated_window_up_to_400_°C": {"rev-vdW-DF2": "none", "r²SCAN+rVV10": "none", "optB88-vdW": "none", "RPBE": "none", "agreement": "No functional has one.", "rev-vdW-DF2, if every adsorbate crowds every other": "none"}}